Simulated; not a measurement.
{"formula": "Na6PdF12", "space_group": "P-1", "property": "relaxed structure and formation energy", "method": {"name": "r²SCAN", "program": "dft", "known_error": "On oxides and halides in our tests, it missed measured formation enthalpies by 0.07 eV per atom and volumes by 1% on average. Its competing phases and elements may have used any of our builds. Put on one zero, their energies agreed within 0.13 meV per atom in nine of ten, but about one magnetic run in fifty ended in another state."}, "notes": ["The hull is built from a list of measured and predicted phases of these elements, in the same method. Most of those were relaxed by a learned potential and then loosely by DFT, which in a few left the potential's cell as it was.", "In our tests the cohesive energies of 22 transition metals missed by 0.4 eV per atom on average, and a compound carries its elements' errors in proportion.", "A label such as Na1 counts that element's sites, in the structure's order.", "The formation energy is relative to bcc Na, fcc Pd (ferromagnetic in r²SCAN, unlike the real metal; the moments lower that metal by about 10 meV per Pd atom) and F₂ molecules.", "Its gap is called direct or indirect in the zone of the magnetic cell, which is twice as large as the crystal's primitive cell and folds its bands.", "Where the moments lie on non-metals, the gap in r²SCAN can be far narrower than a hybrid functional's.", "r²SCAN can choose the wrong magnetic order, or give one to a crystal that really has none."], "caution": "Some of these results are doubtful; see the notes after them.", "structure": {"cell": {"a": 6.347, "b": 6.42, "c": 6.508, "alpha": 101.87, "beta": 93.74, "gamma": 99.65}, "sites": [["Na", "2i", 0.1613, 0.2822, 0.6085], ["Na", "2i", 0.3041, 0.6002, 0.1259], ["Na", "2i", 0.3821, 0.8286, 0.7068], ["Pd", "1a", 0, 0, 0], ["F", "2i", 0.0321, 0.9365, 0.7034], ["F", "2i", 0.0432, 0.2964, 0.9763], ["F", "2i", 0.1293, 0.5619, 0.4386], ["F", "2i", 0.3, 0.9966, 0.0506], ["F", "2i", 0.4103, 0.5325, 0.8024], ["F", "2i", 0.4726, 0.1449, 0.5943]], "relaxed_in": "r²SCAN", "before_relaxation": {"source": "a calculated one from the Alexandria database", "space_group": "R-3", "cell": {"a": 9.895, "c": 9.526}, "sites": [["Na", "18f", 0.0636, 0.2611, 0.6497], ["Pd", "3a", 0, 0, 0], ["F", "18f", 0.0548, 0.1884, 0.8907], ["F", "18f", 0.0609, 0.2417, 0.4012]]}}, "values": {"formation_energy_eV_per_atom": -2.287, "energy_above_hull_meV_per_atom": 30, "cohesive_energy_eV_per_atom": 3.4, "band_gap_eV": 0.9, "gap_is_direct": true, "least_direct_gap_eV": 0.9, "density_g_per_cm3": 3.08, "volume_Å3_per_atom": 13.39, "magnetic_order": "antiferromagnetic", "kind_of_order_is_decided_in_this_method": false, "net_moment_μB_per_formula_unit": 0.0, "dimensions_of_bonding": 3, "is_polar": false, "nearest_neighbours_Å": {"Pd–F": 1.92, "F–F": 1.99, "Na–F": 2.15}, "neighbours": {"Na1 and Na3": "7 F at 2.15 to 2.54 Å", "Na2": "7 F at 2.19 to 2.69 Å", "Pd": "6 F at 1.92 Å [PdF₆ octahedron, angles 85 to 95°]", "F1, F2 and F4": "1 Pd at 1.92 Å and 3 Na at 2.33 to 2.69 Å", "F3 and F6": "1 F at 1.99 to 2.10 Å and 4 Na at 2.24 to 2.46 Å", "F5": "4 Na at 2.15 to 2.23 Å"}, "shortest_distances_of_other_pairs_Å": {"Na–Na": 3.36, "Na–Pd": 3.37}, "lowest_mixture_of_other_formulas": [{"formula": "Na2PdF6", "space_group": "P321", "share_of_atoms": 0.474, "formation_energy_eV_per_atom": -2.256, "structure_is_from": "the Materials Project"}, {"formula": "NaF", "space_group": "Fm-3m", "share_of_atoms": 0.421, "formation_energy_eV_per_atom": -2.951, "structure_is_from": "the Materials Project"}, {"formula": "F2", "space_group": "C2/c", "share_of_atoms": 0.105, "formation_energy_eV_per_atom": -0.048, "structure_is_from": "the Materials Project"}], "energy_above_that_mixture_meV_per_atom": 30}, "notes_on_the_results": {"notes": ["DFT reaches this structure both by itself and after a learned potential has taken the relaxation's first steps. No distortion of lower symmetry was looked for, except any that an order of spins or orbitals brings, so the crystal may be unstable against one.", "The crystal's relaxation began in space group R-3 with 19 atoms in the primitive cell, and didn't keep that symmetry.", "Through its 7 F, each Na shares edges with 8 Na and 1 Pd, and corners with 2 Na and 1 Pd. Through its 6 F, Pd shares edges with 6 Na, and corners with 6 Na.", "Another structure of this formula, one from Alexandria in space group R-3, lies 17 meV per atom above the crystal.", "The magnetic order is undecided, since the lowest states are too close to rank with confidence.", "Against the structure on which the magnetic orders were first compared, the lowest one's relaxation strains the crystal by up to 5.7% and shifts atoms by up to 0.24 Å."]}, "run_times": {"relaxation_and_ground_state": ["The learned potential PET-MAD, first guess at the structure, which DFT may not use (19 atoms): 15 s on 4 vCPUs (AMD EPYC).", "r²SCAN single point, 3 runs (19 atoms): from 13 s (100 k-points, light settings) to 25 s (54 k-points, spin-polarised) on 4 vCPUs (Intel Xeon), summing to 61 s.", "r²SCAN single point, 13 runs (spin-polarised): from 5 s (19 atoms, 100 k-points, light settings) to 5.8 min (38 atoms, 6×6×6 k-mesh) on 16 vCPUs, summing to 10 min.", "r²SCAN relaxation, 6 runs (spin-polarised): from 14 s (19 atoms, 4×4×4 k-mesh, 6 steps) to 8.9 min (38 atoms, 6×6×6 k-mesh, 13 steps) on 16 vCPUs, summing to 15 min.", "r²SCAN single point, 6 runs (spin-polarised, light settings): from 24 s (38 atoms, 50 k-points) to 72 s (19 atoms, 100 k-points) on 16 vCPUs, summing to 4.6 min.", "r²SCAN single point with band energies, 2 runs (38 atoms, 6×6×6 k-mesh, spin-polarised): 46 s (bands at 45 k-points) and 3.1 min (bands at 160 k-points) on 16 vCPUs.", "Together these used 9.2 vCPU-hours."]}}